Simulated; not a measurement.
{"formula": "Rb4CuAgP2", "space_group": "C2/m", "property": "spin–orbit splittings at the band edges", "method": {"name": "r²SCAN with spin–orbit coupling", "program": "dft", "known_error": "In our tests on 11 semiconductors with no atom heavier than tellurium, r²SCAN's split-off energies were typically 5% under the measured ones (in Carrier and Wei, arXiv:cond-mat/0403409), while its gaps are usually too narrow, and its spin splittings have had only one test against measurement (Sakano et al., arXiv:1205.3005)."}, "notes": ["The bands, and so the gap, were made self-consistent with spin–orbit coupling, with no atom moved.", "The crystal has an inversion, which with time reversal keeps every level twofold, so no band's spins are split.", "The remaining notes are on the crystal's structure and ground state.", "The gap in r²SCAN+rVV10 is typically 20 to 30% too narrow, by our tests."], "values": {"r²SCAN_gap_without_the_coupling_eV": 1.34, "r²SCAN_gap_with_the_coupling_eV": 1.34, "valence_top_at": "Γ", "conduction_bottom_at": "Γ", "valence_spin_splitting_meV": 0, "valence_spin_splitting_coefficient_α_eV_Å": 0, "conduction_spin_splitting_meV": 0, "conduction_spin_splitting_coefficient_α_eV_Å": 0}, "structure": {"cell": {"a": 7.68, "b": 10.266, "c": 5.963, "beta": 91.67}, "sites": [["Rb", "8j", 0.1414, 0.3307, 0.2506], ["Cu", "2a", 0, 0, 0], ["Ag", "2c", 0, 0, 0.5], ["P", "4i", 0.2332, 0, 0.2317]], "relaxed_in": "r²SCAN+rVV10", "starting_structure": "a calculated one from the Open Quantum Materials Database"}, "ground_state": {"method": "r²SCAN+rVV10", "program": "dft", "energy_above_hull_meV_per_atom": 1, "magnetic_order": "none"}, "notes_on_the_results": {"notes": ["Without the coupling, neither edge is a threefold level that lies clear of the other bands, so no split-off energy is given."]}, "run_times": {"this_property": ["r²SCAN single point, 2 runs (8 atoms): 7 s (36 k-points) and 15 s (160 k-points) on 4 vCPUs.", "r²SCAN single point with band energies, 2 runs (8 atoms, 36 k-points): 8 s (bands at 5 k-points) and 41 s (bands at 100 k-points) on 4 vCPUs (Intel Xeon).", "r²SCAN+SOC single point with band energies (8 atoms, 36 k-points, with a search for the band edges over many further k-points): 12 s on 16 vCPUs (AMD EPYC).", "Together these used 7.9 vCPU-minutes."]}}